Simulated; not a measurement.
{"formula": "Na8HfP4", "space_group": "Fd-3m", "property": "spin–orbit splittings at the band edges", "method": {"name": "r²SCAN with spin–orbit coupling", "program": "dft", "known_error": "In our tests on 11 semiconductors with no atom heavier than tellurium, r²SCAN's split-off energies were typically 5% under the measured ones (in Carrier and Wei, arXiv:cond-mat/0403409), while its gaps are usually too narrow, and its spin splittings have had only one test against measurement (Sakano et al., arXiv:1205.3005)."}, "notes": ["The bands, and so the gap, were made self-consistent with spin–orbit coupling, with no atom moved.", "The crystal has an inversion, which with time reversal keeps every level twofold, so no band's spins are split.", "The remaining notes are on the crystal's structure and ground state.", "The gap in r²SCAN is typically 20 to 30% too narrow, by our tests."], "values": {"r²SCAN_gap_without_the_coupling_eV": 1.91, "r²SCAN_gap_with_the_coupling_eV": 1.9, "valence_top_at": "Γ", "conduction_bottom_at": "Γ", "valence_split_off_energy_eV": 0.023, "valence_spin_splitting_meV": 0, "valence_spin_splitting_coefficient_α_eV_Å": 0, "conduction_spin_splitting_meV": 0, "conduction_spin_splitting_coefficient_α_eV_Å": 0}, "structure": {"origin_choice": 2, "cell": {"a": 13.573}, "sites": [["Na", "16c", 0, 0, 0], ["Na", "48f", 0.4047, 0.125, 0.125], ["Hf", "8a", 0.125, 0.125, 0.125], ["P", "32e", 0.2316, 0.2316, 0.2316]], "relaxed_in": "r²SCAN", "starting_structure": "a guess, made by putting other elements into another crystal's structure, and relaxing or resizing it with learned potentials"}, "ground_state": {"method": "r²SCAN", "program": "dft", "energy_above_hull_meV_per_atom": 0, "magnetic_order": "none"}, "notes_on_the_results": {"notes": ["Without the coupling, the valence edge at Γ is a threefold level. With it, the edge there is fourfold, counting spins, and a twofold level lies 23 meV lower, which is the split-off energy.", "Without the coupling, the conduction edge isn't a threefold level that lies clear of the other bands, so it gets no split-off energy."]}, "run_times": {"this_property": ["r²SCAN+SOC single point with band energies (26 atoms, 16 k-points, with a search for the band edges over many further k-points): 18 s on 16 vCPUs (Intel Xeon)."]}}